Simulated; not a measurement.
{"formula": "AgBi2VO6", "space_group": "R3", "property": "lattice thermal conductivity", "of": {"temperature_K": 300}, "method": {"name": "harmonic phonons by finite displacements in r²SCAN", "program": "Our DFT code for the forces and phonopy 4.13 for the interpolation, with our own scripts for the force constants and sums", "known_error": "In our tests of r²SCAN, 11 of 136 crystals with a measured structure had an imaginary mode, and in 7 crystals whose lowest mode was at 20i to 73i cm⁻¹, VASP's lay within 9 cm⁻¹ of it."}, "notes": ["Wavevectors q are in the reciprocal axes of the conventional cell.", "The vibrations are calculated without spin–orbit coupling, which can shift them with such heavy atoms.", "The remaining notes are on the crystal's structure and ground state.", "r²SCAN puts Cu's and Ag's filled d levels too high, so such a compound's gap is typically 0.8 to 1.5 eV too narrow, and can close.", "With spin–orbit coupling a gap in r²SCAN is usually too narrow, so it needn't be nearer the real one than the gap without."], "caution": "Some of these results are doubtful; see the notes after them.", "values": {"conductivity_W_per_m_K": null}, "structure": {"cell": {"a": 5.808, "c": 14.346}, "sites": [["Ag", "3a", 0, 0, 0], ["Bi", "3a", 0, 0, 0.2533], ["Bi", "3a", 0, 0, 0.75], ["V", "3a", 0, 0, 0.4692], ["O", "9b", 0.0064, 0.7453, 0.3638], ["O", "9b", 0.0592, 0.2946, 0.5225]], "relaxed_in": "r²SCAN", "starting_structure": "a calculated one from the Alexandria database"}, "ground_state": {"method": "r²SCAN", "program": "our DFT code", "energy_above_hull_meV_per_atom": 89, "magnetic_order": "none"}, "notes_on_the_results": {"notes": ["No conductivity was calculated, since the Boltzmann equation needs every phonon to be real.", "There are imaginary modes at 2 of the 4 wavevectors that were calculated. The lowest calculated mode is 42i cm⁻¹ at q = (0, 1/2, 1). It has 51% of its kinetic energy on Bi, 27% on O and 17% on Ag. O moves furthest. So the crystal would distort at 0 K, unless zero-point motion prevents it. Heat can make such a structure stable, which harmonic phonons can't show.", "The remaining notes are on the crystal's structure and ground state.", "By learned potentials' estimate, a mixture with Bi₃VO₇ (from OQMD, space group P-1), which is large and not calculated here, lies about 6 meV per atom below the lowest calculated mixture of competing phases. That is too little for an estimate to count, so the energy above the hull may be too low. The estimate rests on a structure that a learned potential relaxed, and DFT didn't."]}, "run_times": {"this_property": ["Our DFT code, r²SCAN single point, 21 runs (10 atoms, 6×6×6 k-mesh): 36 to 57 s each on 4 vCPUs (Intel Xeon), summing to 15 min.", "Our DFT code, r²SCAN single point, 72 runs (20 atoms, 108 k-points): 15 to 48 s each on 16 vCPUs, summing to 32 min.", "Our DFT code, r²SCAN DFPT permittivity and Born charges with their ground state (10 atoms, 5×5×5 k-mesh, further k-points of its own for the field's response): 13 s on 16 vCPUs (Intel Xeon).", "phonopy, phonon spectrum and thermal properties from given force constants (10 atoms): 4 s on 4 vCPUs (AMD EPYC).", "phonopy, phonon density of states from given force constants (10 atoms): 2 s on 4 vCPUs (AMD EPYC).", "Together these used 9.5 vCPU-hours."]}}